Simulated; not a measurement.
{"formula": "Hf6CoBi2", "space_group": "P-62m", "property": "plasma frequency and Fermi velocity", "method": {"name": "r²SCAN", "program": "The DFT code and BoltzTraP2 26.3.1", "known_error": "In our tests on 28 metals, its plasma frequencies missed the measured ones by 13% in the median and were mostly too high, most of all in the magnets Fe and FeSn, at 1.7 and 2.6 times the measured."}, "notes": ["BoltzTraP2 interpolated the bands from 120 irreducible k-points. The sums over the Fermi surface are at 300 K, without spin–orbit coupling. The plasma frequency is Drude's, unscreened. All electrons are taken to have one mean free path λ, which isn't calculated. Correlations that make electrons heavier are left out."], "structure": {"cell": {"a": 7.805, "c": 3.621}, "sites": [["Hf", "3f", 0.3886, 0, 0], ["Hf", "3g", 0.7661, 0, 0.5], ["Co", "1a", 0, 0, 0], ["Bi", "2d", "1/3", "2/3", 0.5]], "relaxed_in": "r²SCAN", "starting_structure": "a calculated one from the Materials Project"}, "values": {"plasma_frequency_eV": 3.28, "rms_fermi_velocity_1e5_m_per_s": 3.99, "resistivity_times_mean_free_path_1e-16_ohm_m2": 18.3, "lowest_plasma_frequency_eV": 1.71, "highest_plasma_frequency_eV": 5.15, "resistivity_times_mean_free_path_along_best_axis_1e-16_ohm_m2": 7.52, "resistivity_times_mean_free_path_along_worst_axis_1e-16_ohm_m2": 65.3}, "ground_state": {"method": "r²SCAN", "program": "dft", "energy_above_hull_meV_per_atom": 0, "magnetic_order": "none"}, "notes_on_the_results": {"notes": ["The plasma frequency is 1.71 eV in the ab plane and 5.15 along c, with a root mean square of 3.28. On their own k-mesh, these sums have 0.55 states per eV and atom at the Fermi level.", "The resistivity times λ is 65.3 × 10⁻¹⁶ Ω m² in the ab plane and 7.52 along c, with a harmonic mean of 18.3."]}, "run_times": {"this_property": ["r²SCAN single point with band energies (9 atoms, 275 k-points, bands at 49 k-points): 44 s on 4 vCPUs (AMD EPYC).", "r²SCAN single point with band energies, 2 runs (9 atoms, 275 k-points): 19 s (bands at 120 k-points) and 31 s (bands at 320 k-points) on 16 vCPUs.", "BoltzTraP2, band interpolation and Boltzmann transport, 2 runs (9 atoms, 8 bands): 3 s (49 irreducible k-points) and 3 s (120 irreducible k-points) on 4 vCPUs (Intel Xeon).", "Together these used 17 vCPU-minutes."]}}